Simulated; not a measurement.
{"formula": "Na2LiNiCl6", "space_group": "P1", "property": "magnetic ground state among collinear orders", "method": {"name": "r²SCAN+U (U = 2.4 eV on Ni)", "program": "dft", "known_error": "On oxides and halides with a U in our tests, it told rightly whether a magnet has a net moment or is an antiferromagnet in 158 of 184, missed measured ordered moments by 0.3 μB on average, and gave an order to 10 of 11 that really have none. Its competing phases and elements may have used any of our builds. Put on one zero, their energies agreed within 0.13 meV per atom in nine of ten, but about one magnetic run in fifty ended in another state."}, "notes": ["The moments are spins alone, and a site's is that within a sphere whose radius is about 0.4 of its atom's shortest bond.", "A label such as Cl2 counts that element's sites, in the structure's order.", "In our tests on five chlorides and bromides, the gap in r²SCAN with a U was up to 1.5 eV too narrow."], "caution": "Some of these results are doubtful; see the notes after them.", "structure": {"cell": {"a": 6.497, "b": 6.612, "c": 6.678, "alpha": 63.4, "beta": 61.98, "gamma": 62.85}, "sites": [["Na", "1a", 0, 0, 0], ["Na", "1a", 0.4738, 0.5376, 0.4696], ["Li", "1a", 0.2336, 0.1963, 0.2668], ["Ni", "1a", 0.7803, 0.6313, 0.786], ["Cl", "1a", 0.034, 0.8869, 0.4335], ["Cl", "1a", 0.1195, 0.4059, 0.9006], ["Cl", "1a", 0.4525, 0.8543, 0.6626], ["Cl", "1a", 0.5497, 0.3603, 0.1371], ["Cl", "1a", 0.6529, 0.8639, 0.0121], ["Cl", "1a", 0.8967, 0.383, 0.5738]], "relaxed_in": "r²SCAN+U (U = 2.4 eV on Ni)", "starting_structure": "a calculated one from the Alexandria database"}, "values": {"magnetic_order": "ferromagnetic", "kind_of_order_is_decided_in_this_method": false, "net_moment_μB_per_formula_unit": 1.0, "magnetisation_T": 0.054, "site_moments_μB": {"Ni": 1.25, "Cl2": -0.05, "Cl3": -0.07, "Cl5": -0.08, "Cl6": -0.06}, "list_of_orders": [{"order": "parallel spins", "energy_meV_per_magnetic_atom": 0}, {"order": "spins opposed in all of the Ni–Ni pairs at 6.50 Å, all at 6.61 Å and all at 6.68 Å", "energy_meV_per_magnetic_atom": 0.2}, {"order": "spins opposed in all of the Ni–Ni pairs at 6.50 Å, none at 6.61 Å and none at 6.68 Å", "energy_meV_per_magnetic_atom": 1.3}, {"order": "spins opposed in all of the Ni–Ni pairs at 6.50 Å, all at 6.61 Å and none at 6.68 Å", "energy_meV_per_magnetic_atom": 2.5}]}, "ground_state": {"method": "r²SCAN+U", "program": "dft", "energy_above_hull_meV_per_atom": 104}, "notes_on_the_results": {"notes": ["By their coarse meshes of k-points, the list's energies can be several meV off.", "The magnetic order is undecided, since the lowest states are too close to rank with confidence. One of them has opposed spins and no net moment, and the values are for another.", "This is the lowest state found from ten collinear starts. The list's distances and energies, per Ni, are from rougher runs with fewer k-points, on the structure relaxed from parallel spins. With the full k-points, and relaxed only where that promised a gain, the best other state lies 0.3 meV per Ni higher. The gap depends on the order: in r²SCAN+U and on the same k-points, another state, with opposed spins and no net moment, has a gap that is 0.07 eV wider. In the rougher runs, an opposed order at +3.5 meV per Ni has a gap in r²SCAN+U that is 0.15 eV wider than parallel spins'. The list leaves out further states, from +2.6 up.", "The electrons with a U may settle in several states, and this is the lowest that a search found in this cell."]}}